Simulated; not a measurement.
{"title": "Diffusion of Sn through MoP, by Mo vacancies", "series": ["Guests in MoP, on the Mo site", "Sn in conducting borides, oxides and phosphides, on a metal's site"], "method": "Plane-wave PAW DFT in our DFT code, in a neutral periodic cell of the ideal crystal, of fixed size, at 0 K, with no zero-point energy or spin–orbit coupling. The learned potential PET-OMat-S 1.0 proposed starting structures, and gives none of the values. r²SCAN relaxed them with quicker settings: a 2×2×2 k-mesh, a smearing of 0.2 eV, coarser grids, larger cores for a host's late metals, and plane waves that fade out around 390 eV. r²SCAN's energies are single points at those structures, on a 5×5×5 mesh (interpolated from a coarser one) with that cutoff at 450 eV and a search for lower electronic and magnetic states, and are extrapolated from a smearing of 0.1 eV to none. PBEsol, RPBE and optB86b-vdW gave single points on the coarse mesh, with spin only where r²SCAN has moments and with those structures stretched to each one's own lattice, and take r²SCAN's correction for the mesh.", "search": "The potential found 13 forms and tried 79 paths between them. r²SCAN then made 17 relaxations, screened the saddles that could matter by single points, and made 14 climbing-image elastic bands, from bent starts. No saddle's vibrations were calculated. The search allows one vacancy, within 5.8 Å of the guest, and at most one host atom on a wrong site, so it leaves out clusters of vacancies. This is diffusion through the perfect lattice, while in a real film grain boundaries are often much faster.", "definitions": "The migration barrier is the highest saddle of the lowest path found on which the guest can travel without end, over the defect's lowest form. The pair has to travel as a whole, so the vacancy must also get round the guest, or leave it and come back. A binding energy is positive where the two attract. The activation energies are the highest saddle over the lone guest on its site, with and without the cost of making the vacancy, and hold at low temperature while few guests are paired. But where a vacancy costs less than the binding energy, most guests on these sites are paired in equilibrium, so the one with equilibrium vacancies counts from the pair, and equals the migration barrier. Clusters aren't allowed for. A guest that prefers another sort of site has to pay that difference too. A removed host atom goes to a reservoir at either of two limits. Each is where the host meets that pure element (body-centred cubic Mo; black P) or, if that comes first, where the other element's vacancies cost nothing. Each method has its own limits, which are named as in r²SCAN. These are outer bounds, which ignore antisites, the host's other compounds and any that the guest would form. A relaxation volume is by how much the defect would swell the crystal at a fixed shape (which the bulk modulus also assumes), and directions are on the conventional cell's three axes.", "known_errors": "Against measurements, the main method's activation energies with equilibrium vacancies, taken at a pure element's chemical potential or midway between the two and not at these records' narrower limits, were 51% off on average (2.25 eV, and at worst 101% too high, for Mo in MoSi₂) for 10 cases in TiC, ZrC, NbC, NiAl, MoSi₂, TiSi₂, CoSi₂ and TiN, and 9 were too high. That misses our mark for the values. The other functionals erred alike. The cell's size and the search's limits explain a part. The rest, which wasn't tested, is probably that real samples are off stoichiometry, and diffuse by clusters of defects or along boundaries. So diffusion in a real film may be many decades faster. The barrier wasn't checked apart from the other terms. In tests, a final mesh 1.6 times as dense moved 9 barriers by 0.01 eV on average (0.4% of their size, and 0.03 eV at most), and 21 vacancies' formation energies by 0.03 eV on average (1.4% of their size, and 0.13 eV at most). Cells of twice the size moved 14 barriers by 0.09 eV on average (3.0% of their size, and 0.39 eV at most), and 12 vacancies' formation energies by 0.07 eV on average (2.3% of their size, and 0.29 eV at most). VASP in our DFT code's place moved 7 barriers by 0.01 eV on average (0.3% of their size, and 0.02 eV at most), and 4 vacancies' formation energies by 0.01 eV on average (0.3% of their size, and 0.02 eV at most). The search can miss a lower path or form. Of 53 routes that a test searched again, twice as hard and with other potentials, 4 ended with a saddle or a resting form over 0.1 eV lower, and 2 with one that much higher, by up to 23% of the barrier. Binding energies are less sure in proportion. The denser mesh moved 7 of them by 0.03 eV on average (9% of their size, and 0.06 eV at most), and the larger cells moved 10 by 0.04 eV (10%, and 0.14 eV at most).", "doubts": ["Some of these results are doubtful; see the notes after them."], "host": {"name": "MoP", "structure": "WC type", "space_group": "P-6m2 (187)", "r²SCAN lattice constants, Å": [3.236, 3.236, 3.181], "r²SCAN bulk modulus, GPa": 233, "supercell": "128 sites, at least 12.73 Å from their images", "formation energy, eV per atom": {"r²SCAN": -0.71, "PBEsol": -0.76, "RPBE": -0.63, "optB86b-vdW": -0.69}, "r²SCAN mean Bader charges, e": {"Mo": 0.81, "P": -0.81}, "r²SCAN chemical potentials, in eV from the pure elements'": {"Mo-rich": {"Mo": 0.0, "P": -1.41}, "P-rich": {"Mo": -1.41, "P": 0.0}}}, "values": {"migration barrier, eV": {"r²SCAN": 3.77, "PBEsol": 3.86, "RPBE": 3.61, "optB86b-vdW": 3.72}, "vacancy's formation energy, eV": {"against pure Mo": {"r²SCAN": 2.31, "PBEsol": 2.41, "RPBE": 2.08, "optB86b-vdW": 2.24}, "Mo-rich": {"r²SCAN": 2.31, "PBEsol": 2.41, "RPBE": 2.08, "optB86b-vdW": 2.24}, "P-rich": {"r²SCAN": 0.9, "PBEsol": 0.88, "RPBE": 0.82, "optB86b-vdW": 0.87}}, "activation energy with equilibrium vacancies, eV": {"Mo-rich": {"r²SCAN": 5.57, "PBEsol": 5.79, "RPBE": 5.18, "optB86b-vdW": 5.46}, "P-rich": {"r²SCAN": 4.16, "PBEsol": 4.26, "RPBE": 3.93, "optB86b-vdW": 4.09}}, "binding energy of the lowest pair, eV": {"r²SCAN": 0.51, "PBEsol": 0.48, "RPBE": 0.5, "optB86b-vdW": 0.5}, "activation energy at a fixed concentration of vacancies, eV": {"r²SCAN": 3.26, "PBEsol": 3.38, "RPBE": 3.11, "optB86b-vdW": 3.22}, "r²SCAN binding energy of a pair 5.6 Å apart, partly with the quicker settings, eV": 0.1, "the path's highest hop that moves the guest": {"in which": "the guest moves 2.97 Å", "its top over the lowest pair, eV": {"r²SCAN": 0.62, "PBEsol": 0.73, "RPBE": 0.64, "optB86b-vdW": 0.67}}, "directions": "That barrier is for travel within the (0 0 1) plane or any equivalent. A vacancy that goes further than 5.8 Å from the guest wasn't tried, and might open more directions at that barrier.", "migration barrier in all three dimensions (an upper bound), eV": {"r²SCAN": 4.52, "PBEsol": 4.37, "RPBE": 4.21, "optB86b-vdW": 4.33}, "agreement": "r²SCAN, PBEsol, RPBE and optB86b-vdW put the migration barrier from 3.61 to 3.86 eV, a spread of 7% of r²SCAN's value."}, "rates": {"about": "Each is log₁₀ of a rate in s⁻¹, as ν exp(−E/kT) with that functional's energy. ν is 4.3 THz, the frequency in a sine-shaped well of the limiting hop's r²SCAN height, length and mass. That leaves out the entropy and the number of equivalent hops, which can add two or more decades, and an error of 0.1 eV is 0.75 decades at 400 °C.", "one pair's passages over the highest saddle": {"100 °C": {"r²SCAN": -38.3, "PBEsol": -39.6, "RPBE": -36.1, "optB86b-vdW": -37.6}, "400 °C": {"r²SCAN": -15.6, "PBEsol": -16.3, "RPBE": -14.4, "optB86b-vdW": -15.2}, "800 °C": {"r²SCAN": -5.1, "PBEsol": -5.5, "RPBE": -4.3, "optB86b-vdW": -4.8}}}, "the lowest form, in r²SCAN": {"form": "The guest is on a site of Mo, 0.14 Å from its centre. Empty site: Mo (3.1 Å from the guest).", "guest's nearest atoms' distances, Å": {"P": [2.58, 2.58, 2.62, 2.62, 2.65, 2.65], "Mo": [3.16, 3.2, 3.21, 3.21, 3.28]}, "guest's Bader charge, e": 0.95, "guest's Bader volume, Å³": 16.0, "guest's moment, μB": 0.0, "relaxation volume, Å³": 9.1, "atoms around the guest (x y z from it, Å)": "P 1.62 -0.98 -1.75; P 1.62 -0.98 1.76; P -0.14 1.99 -1.70; P -0.14 1.99 1.70; P -1.82 -0.93 -1.69; P -1.82 -0.93 1.69; Mo 1.50 -2.78 0.00; Mo 1.49 2.84 0.00; Mo -0.13 0.02 -3.21; Mo -0.14 0.02 3.21; Mo -1.75 -2.77 0.00; Mo -1.77 2.86 0.00; Mo -3.39 0.04 0.00"}, "the highest saddle, in r²SCAN": {"on a hop in which": "an atom of Mo moves 3.24 Å", "that atom's nearest atoms' distances, Å": {"P": [2.26, 2.39, 2.42, 2.71, 2.79], "Mo": [2.66]}, "guest's nearest atoms' distances, Å": {"P": [2.55, 2.61, 2.61, 2.66, 2.67, 2.71], "Mo": [2.94, 3.16, 3.18, 3.28]}, "guest's Bader charge, e": 0.9, "guest's Bader volume, Å³": 16.5, "guest's moment, μB": 0.01, "relaxation volume, Å³": 15.8, "atoms around the guest (x y z from it, Å)": "P 1.64 -0.83 -1.78; P 1.33 -0.73 2.12; P -1.87 -0.80 -1.64; P -0.18 2.10 -1.62; P -1.88 -0.77 1.73; P -0.21 2.10 1.71; Mo 2.74 -1.00 0.37; Mo -0.17 0.17 -3.15; Mo -1.79 -2.63 0.05; Mo 1.44 2.95 0.04; Mo -0.34 0.26 3.34; Mo -3.46 0.18 0.05"}, "path": {"about": "Energies here are r²SCAN's with the quicker settings, over form A, which is the lowest with the final ones. These hops can be repeated without end, and each round advances the guest by 2.8 Å along [1 -1 0] on average.", "forms": {"A": {"energy, eV": 0.0, "form": "The guest is on a site of Mo, 0.14 Å from its centre. Empty site: Mo (3.1 Å from the guest)."}, "B": {"energy, eV": 3.67, "form": "The guest is on a site of Mo, 0.46 Å from its centre. Empty or shared sites: Mo (3.4 Å from the guest), Mo (3.7 Å from the guest). An atom of Mo (2.6 Å from the guest) lies off the sites, 2.22 Å from an atom of P."}}, "hops": [{"from": "A", "to": "B", "in which": "an atom of Mo moves 1.69 Å", "top, eV": 3.81}, {"from": "B", "to": "A", "in which": "an atom of Mo moves 2.03 Å", "top, eV": 3.8}, {"from": "A", "to": "A", "in which": "an atom of Mo moves 3.24 Å", "top, eV": 3.78}, {"from": "A", "to": "A", "in which": "the guest moves 2.97 Å", "top, eV": 0.65}]}, "notes_on_the_results": {"doubts": ["The final run for the highest saddle fell 0.11 eV into another electronic or magnetic state, and the atoms weren't relaxed again.", "The final run for another saddle fell 0.09 eV into another electronic or magnetic state, and the atoms weren't relaxed again.", "A host atom's hop limits the path, and atoms can take wrong sites well under its top. Cycles with two host atoms on wrong sites weren't tried, so the barrier is an upper bound."]}, "run_times": ["r²SCAN relaxation of the perfect supercell, in our DFT code (128 atoms): 72 s on 16 vCPUs (AMD EPYC).", "r²SCAN single points at the full cutoff, on the fine mesh with a search for lower electronic states, and on the coarse mesh, in our DFT code (128 atoms): 1,116 s on 16 vCPUs (Intel Xeon).", "single points in PBEsol, RPBE, optB86b-vdW, in our DFT code, 2 runs (127 to 128 atoms): 131 to 164 s each on 8 vCPUs (AMD EPYC).", "relaxations of a reference crystal or molecule in each functional, in our DFT code, 8 runs (1 to 8 atoms): 5 to 62 s each on 8 vCPUs (AMD EPYC).", "a search for forms and paths with the learned potential PET-OMat-S 1.0, which only proposes structures (127 atoms): 1,140 s on 8 vCPUs (AMD EPYC).", "a stretch of the search for the lowest path, which is many r²SCAN relaxations and elastic bands, in our DFT code (127 atoms): 361 s on one H100.", "r²SCAN single points at the full cutoff, on the fine mesh with a search for lower electronic states, and on the coarse mesh, in our DFT code, 10 runs (127 to 128 atoms): 35 to 62 s each on one H100.", "single points in PBEsol, RPBE, optB86b-vdW, in our DFT code, 2 runs (127 to 128 atoms): 12 to 180 s each on one H100.", "a search for single sites' forms with the learned potential PET-OMat-S 1.0, which only proposes structures, 2 runs (127 to 128 atoms): 96 to 412 s each on 4 vCPUs (AMD EPYC).", "r²SCAN relaxations of one site, in our DFT code, 2 runs (127 to 128 atoms): 73 to 109 s each on 8 vCPUs (AMD EPYC, AMD EPYC 9755).", "r²SCAN single points at the full cutoff, on the fine mesh with a search for lower electronic states, and on the coarse mesh, in our DFT code (127 atoms): 407 s on 32 vCPUs (AMD EPYC)."]}